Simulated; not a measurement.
{"series": "Selective deposition: Mo(C₆H₆)₂ [bis(benzene)molybdenum], after each inhibitor, on two surfaces. The first is bare TiN(100), and the second is amorphous SiO₂ with 4.1 OH per nm²", "what_changes": "the inhibitor", "about": "These values are gathered from the members' own records, and the series may have further members that aren't given here. A pair of members is compared in the methods that have both. The methods disagree on it if two put it in opposite orders, each by more than any stated margin, and it's otherwise too close to tell if one is within that margin. Signs are counted likewise. A percentage is null where the mean size is within the margin. Agreement between methods doesn't show that they're right.", "quantities": [{"quantity": "the inhibitor's binding energy on the first clean surface less that on the second, in eV, which is negative where the first binds it more strongly", "methods_and_checks": ["Plane-wave PAW DFT, on periodic slabs. Learned potentials quenched any glass and proposed the poses and paths, and r²SCAN+rVV10 refined the lowest, so it gives the structures, bond lengths and charges. The other functionals' energies are single points on those structures, with hybrids only where the slab has a gap. A lower pose or path may exist, and only a few sorts of first reaction were searched. This method's transition states missed our check against measurements: r²SCAN+rVV10 put 18 of 19, mostly of small molecules on silicon and metals, lower against the gas than experiments do, and was off by 0.38 eV on average (76% of their mean size, or 3.7 decades in a rate at 250 °C), and rev-vdW-DF2 by 0.30 eV (59%). A second check judged r²SCAN+rVV10's mean errors by pass marks that we fixed beforehand. Its measurements are mostly of small molecules, and its desorptions mostly of weakly bound ones, near 200 K. The 55 free-energy barriers to desorption from metals were 22% off, mostly too high, which passes, but is no better than guessing one value for all (rev-vdW-DF2 was 30% off, mostly too low, and misses). Without Au and Ag r²SCAN+rVV10's error is 32%, which would miss. The 31 on bare oxides and graphite were 18% off, which passes (rev-vdW-DF2 was 29% off, and misses). The 20 prefactors of desorption were 1.5 decades off, mostly too high, which only just passes, but is no better than guessing one value for all. The 16 free-energy barriers to a first reaction on metals were 26% off, mostly too low, which misses (rev-vdW-DF2 was 26% off, mostly too low, and misses). The 14 free-energy barriers to a layer's decomposition on metals were 51% off, mostly too high, which misses, and is no better than guessing one value for all (rev-vdW-DF2 was 50% off, and misses). The worst was four times too high, in a perfect layer that left its fragments no free site, and 3 more layers gave no value. The 10 chances that a precursor reacts at a collision were 4.2 decades off, too high in 8, which misses, and is no better than guessing one value for all (rev-vdW-DF2 was 4.0 decades off, too high in 8, and misses). About half of those references are our estimates from the dose that saturates a face, whereas the calculation is for its best site. The 12 chances that H₂ or CH₄ reacts at a collision with a metal were 1.6 decades off, too high in 12, which passes (rev-vdW-DF2 was 1.0 decades off, too high in 10, and passes). The 43 full layers' densities were 27% off, which misses. On metals the outcome was right for 42 of 43 molecules that react on heating, and 18 of 27 that leave whole, which misses. Another 5 of its slowest cases hadn't ended. No rate was checked for a precursor of Mo, Ru or Hf, on a native oxide, or for any precursor on a layer. These are calculated steps on ideal slabs, and no forecast of whether or where a film grows, even where the methods agree. A rule that we built on such steps called 22 of 50 published cases of selective deposition rightly (44%), where always saying “no selectivity” gets 25."], "members": [{"member": "AcOH [acetic acid]", "note": "Its binding on TiN(100) has these doubts. The program warned of the electronic state or energy of the bound molecule (density in vacuum).", "r²SCAN+rVV10": -0.11, "rev-vdW-DF2": 0.0, "optB88-vdW": 0.07}, {"member": "BuSH [butanethiol]", "r²SCAN+rVV10": -0.12, "rev-vdW-DF2": -0.03, "optB88-vdW": 0.07}, {"member": "Hacac [acetylacetone (enol)]", "r²SCAN+rVV10": -1.04, "rev-vdW-DF2": -0.64, "optB88-vdW": -0.62}, {"member": "SiMe₂(NMe₂)₂ [bis(dimethylamino)dimethylsilane]", "r²SCAN+rVV10": -0.13, "rev-vdW-DF2": 0.06, "optB88-vdW": 0.05}, {"member": "SiMe₃(NMe₂) [(dimethylamino)trimethylsilane]", "r²SCAN+rVV10": -0.13, "rev-vdW-DF2": 0.08, "optB88-vdW": 0.14}, {"member": "aniline", "r²SCAN+rVV10": -0.22, "rev-vdW-DF2": -0.13, "optB88-vdW": -0.01}], "agreement": {"margin": 0.05, "all methods": {"on_each_member's_sign": {"agree": 1, "disagree": 4, "too_close_to_tell": 1}, "on_each_pair's_order": {"agree": 9, "disagree": 0, "too_close_to_tell": 6}}, "rev-vdW-DF2 against r²SCAN+rVV10": {"on_each_member's_sign": {"agree": 2, "disagree": 2, "too_close_to_tell": 2}, "on_each_pair's_order": {"agree": 9, "disagree": 0, "too_close_to_tell": 6}, "mean_difference": 0.182, "mean_absolute_difference_as_percent_of_the_mean_size": 62.3, "mean_absolute_difference_in_changes_between_members_as_percent_of_their_mean_size": 40.2}, "optB88-vdW against r²SCAN+rVV10": {"on_each_member's_sign": {"agree": 1, "disagree": 3, "too_close_to_tell": 2}, "on_each_pair's_order": {"agree": 9, "disagree": 0, "too_close_to_tell": 6}, "mean_difference": 0.242, "mean_absolute_difference_as_percent_of_the_mean_size": 82.9, "mean_absolute_difference_in_changes_between_members_as_percent_of_their_mean_size": 30.1}}}]}